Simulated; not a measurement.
{"formula": "CaRh4Ga6", "space_group": "P-6m2", "property": "Bader charges", "method": {"name": "r²SCAN, with Bader's analysis of the density", "program": "our DFT code", "known_error": "In our tests on over 100 crystals, our DFT code's and VASP's mean charges of an element differed by 0.01 e in the median, and by about 0.3 e at most, in perchlorates, where our DFT code's match a calculation with all the electrons."}, "notes": ["Sites are numbered by element in the order of the structure's list, and are given only where an element's atoms differ by 0.05 e or more.", "A Bader charge is not an oxidation state: in a salt it's usually smaller, and in an alloy it also counts how the atoms share the space.", "Our own script averages the atoms' charges, and gives any maximum of the density on a bond between two like atoms of a non-metal or metalloid to those atoms.", "Electrons between the atoms, as in an electride, count as an atom's unless the density has a maximum there."], "values": {"mean_charges_e": {"Ca": 1.41, "Rh": -0.95, "Ga": 0.4}, "charges_of_unlike_sites_e": {"Rh1": -1.11, "Rh2": -0.89, "Ga1": 0.51, "Ga2": 0.29}, "mean_basin_volumes_Å3": {"Ca": 13.3, "Rh": 19.9, "Ga": 14.3}}, "structure": {"cell": {"a": 7.414, "c": 3.754}, "sites": [["Ca", "1a", 0, 0, 0], ["Rh", "1c", "1/3", "2/3", 0], ["Rh", "3k", 0.7966, 0.2034, 0.5], ["Ga", "3j", 0.5323, 0.4677, 0], ["Ga", "3k", 0.1925, 0.8075, 0.5]], "relaxed_in": "r²SCAN", "starting_structure": "a calculated one from the Alexandria database"}, "ground_state": {"method": "r²SCAN", "program": "our DFT code", "energy_above_hull_meV_per_atom": 89, "magnetic_order": "none"}, "run_times": {"this_property": ["Our DFT code, r²SCAN single point with Bader charges (11 atoms, 637 k-points): 70 s on 4 vCPUs (Intel Xeon)."]}}